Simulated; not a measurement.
{"step": "Ru(C6H6)(tmm)* → Ru(cyclo[CCHCHCHCHCH])(tmm)* + H*", "covered_by": "H*, 16 in the cell, or 10.1 a nm²", "abbreviations": {"tmm": "trimethylenemethane, C4H6", "C6H6": "benzene, C6H6"}, "face": "Ru(0001)", "about": "Part of a network of reactions for the thermal atomic layer deposition of Ru on itself. The slab was cut from the crystal at rev-vdW-DF2's lattice (a = 2.711, c = 4.276 Å), and is 6.4 Å thick, with its lowest 50% of atoms held. In rev-vdW-DF2's tests of this slab with Cl, CO and an adatom, a finer k-mesh than the energies' moved an energy of adsorption by up to 0.01 eV (0.5%), a wider cell (where the site was the same) by 0.01 eV (0.6%), and more held layers by 0.07 eV (3.3%), where the percentages are of those energies' mean size.", "method": "Plane-wave PAW DFT in our DFT code. rev-vdW-DF2 made the structures and vibrations, from starts that learned potentials proposed, and r²SCAN+rVV10, optB88-vdW and RPBE are single points on those structures. optB88-vdW is close kin to rev-vdW-DF2, so their agreement shows little. RPBE has no dispersion, so it binds large fragments too weakly, to the slab and to each other. A star marks what is adsorbed. Energies are electronic, with no zero-point energy unless they say so. PET-MAD ran with D3 dispersion. The slab is Ru100, with its lowest 50 atoms held, in a cell of 1.59 nm² by 25 Å, with a dipole correction. Its k-mesh is 2×2 shifted for structures and 3×3 shifted for energies, which are extrapolated from a Gaussian smearing of 0.2 eV. Each energy had a search for lower electronic states. rev-vdW-DF2's also tested for a magnet, and the other methods have spin only where it found one. In a bond or a structure the slab's atoms are marked (s) and the layer's (l), and z is from the slab's highest atom under the layer alone. Atoms count as bonded within 1.22 times the sum of their covalent radii plus 0.1 Å, and hollows of different stacking aren't told apart. Wavenumbers are with the slab held still, so by the reduced mass the stretch of a bond to one of its atoms is too low, by up to about half where that atom is much the lighter. The layer is held still too, so the stretch of a heavy atom's bond to one of its light atoms can be several times too low. The layer's copies are spectators, and whatever the equation names is added to them. Every structure has that same count, which stay whole on the slab but are arranged anew, and its energy is taken against the layer alone, as its own search arranged it, which needn't be the lowest way. What is added can squeeze the spectators into the rest of a small cell, which can cost more than on a wide face at this coverage. Only a metal atom that is added, bare or in a complex, may bond to spectators, and not if one of its ligands is their like. Any other bond to one counts as another species, and so as another step. Whether such a layer would form, or last at a process's temperature, isn't tested here. Each reactant and product is at its lowest found, in a cell of its own with the whole layer. But Ru(C6H6)(tmm)* was sought by landing the free molecule, so a lower form may lie behind a barrier. A path may pass through such a form, and the values still count from the given one.", "the_layer_alone_in_rev-vdW-DF2": {"copies_by_their_bonds": {"H to 3 Ru": 16}}, "search": "The learned potential PET-MAD began 18 scans and 40 guesses with the bonds half made, tried tops in 64 further arrangements of the spectators, and refined the lowest. DFT tried 3 of its lowest paths, and a lower one may exist. Moves between sites, of the spectators too, are taken to be faster than the step.", "known_errors": ["Against 15 barriers of small molecules on Ru, Rh, Ir and NiAl, derived from measurements (three are those of functionals that match molecular beams, one of them RPBE), the mean absolute error was 0.41 eV (46% of the mean size) in rev-vdW-DF2, 0.50 (55%) in r²SCAN+rVV10, 0.35 (39%) in optB88-vdW and 0.16 (18%) in RPBE. On average rev-vdW-DF2 put the 7 from the gas 0.56 eV (77%) too low, the 5 splittings on the surface 0.29 eV (31%) too low and the 3 recombinations 0.28 eV (22%) too high. In rev-vdW-DF2, 29 differences between them of over 0.2 eV (0.87 on average) were 58% off, and 86% had the right sign. So rev-vdW-DF2 missed our pass mark (0.2 eV and 25%, with differences under 50% off and 85% right in sign). RPBE met it. Trends between faces are barely tested. No measured case had a halogen, a precursor or a large ligand, or was on Mo or a silicide.", "In all 26 whole reactions that were checked against tabulated enthalpies (of metal halides, carbonyls and RuO₄), all four methods put the way from the gaseous precursor to the film too far uphill, by a mean 1.6 to 1.9 eV a molecule (47% to 57% of the mean size). Their spread doesn't show this error, and how it's shared among the steps is unknown.", "That check is of clean faces. Among spectators only two values were checked, water's binding among O on Ru and CO's barrier to burning among O on Rh (with 0.44 of a layer, against the measured 0.5), and the mean absolute error was 0.18 eV (20% of the mean size) in rev-vdW-DF2, 0.33 (37%) in r²SCAN+rVV10, 0.18 (21%) in optB88-vdW and 0.27 (30%) in RPBE. These are too few for a pass.", "A lower arrangement may exist. A fragment that is no step's reactant has seldom had such a start.", "Of 161 random states and tops on covered faces, a search twice as long from another seed found one lower by over 0.1 eV for 29 (18%), by 1.12 eV at most, and only a higher one for 25. It found one for 1 of the 2 that had none.", "In 14 random cases with no spin in the narrower cells, VASP's r²SCAN+rVV10 gave the saddles' heights over their two ends within 0.008 eV of this program's on average (1.0% of their mean size), and 0.04 eV at worst."], "outcome": "The top is a saddle that was converged on DFT's forces, with a negative curvature along its mode. DFT relaxations from its two sides gave the structures before and after it. Those could stop at 0.05 eV/Å, so either may be a shelf and no true minimum.", "top_above_the_reactants_eV": {"covered": {"rev-vdW-DF2": 0.72, "r²SCAN+rVV10": 0.8, "optB88-vdW": 0.7, "RPBE": 0.5, "range": "0.30 eV, 44% of their mean size (0.10 eV without RPBE)"}, "clean": {"rev-vdW-DF2": 0.7, "r²SCAN+rVV10": 0.69, "optB88-vdW": 0.78, "RPBE": 0.75}}, "top_above_the_free_molecule_eV": {"covered": {"rev-vdW-DF2": -0.76, "r²SCAN+rVV10": -1.07, "optB88-vdW": -0.68, "RPBE": 1.0, "range": "2.07 eV, 236% of their mean size (0.39 eV without RPBE)", "signs": "differ, but only by RPBE's"}, "clean": {"rev-vdW-DF2": -1.04, "r²SCAN+rVV10": -1.4, "optB88-vdW": -0.86, "RPBE": 0.94}}, "rise_of_the_top_from_the_clean_face_eV": {"rev-vdW-DF2": 0.27, "r²SCAN+rVV10": 0.33, "optB88-vdW": 0.18, "RPBE": 0.06, "range": "0.27 eV, 129% of their mean size (0.15 eV without RPBE)", "signs": "agree"}, "rates": {"about": "By transition-state theory, at kT/h over the highest in free energy of the top and the two sides, with no tunnelling, diffusion or count of equivalent paths. Where two fragments meet, a constant is per site, and is to be multiplied by both coverages. The adsorbate's atoms vibrate harmonically on a rigid slab, with imaginary modes and those under 50 cm⁻¹ raised to that, which understates the entropy of what is loosely bound. They leave out the layer's own vibrations and the entropy of its arrangements. The products apart have no energy here, so no rise to them is counted.", "°C": [200, 300, 400], "forward": {"rev-vdW-DF2_zero_point_change_to_the_top_eV": -0.13, "rev-vdW-DF2_prefactor_over_the_top_at_300_°C_per_s": "4.8e+12", "log10_rate_constant_per_s": {"rev-vdW-DF2": [6.3, 7.4, 8.2], "r²SCAN+rVV10": [5.5, 6.8, 7.7], "optB88-vdW": [6.5, 7.6, 8.4], "RPBE": [8.6, 9.4, 9.9], "range": [3.1, 2.6, 2.2], "range_without_RPBE": [1.0, 0.8, 0.7]}}, "from_the_gas": {"about": "Of an ideal gas that is trapped at every collision, and then either leaves or takes this step, on 15 sites a nm². It assumes a free way to where the path begins, which may be a ready hole in the layer, so the real chance may be orders of magnitude lower.", "collisions_per_site_and_s_at_10_Pa": [5300.0, 4800.0, 4400.0], "log10_chance_per_collision_if_the_way_in_is_free": {"rev-vdW-DF2": [0.0, 0.0, 0.0], "r²SCAN+rVV10": [0.0, 0.0, 0.0], "optB88-vdW": [0.0, 0.0, 0.0], "RPBE": [-13.8, -12.1, -10.8], "range": [13.8, 12.1, 10.8], "range_without_RPBE": [0.0, 0.0, 0.0]}}}, "in_rev-vdW-DF2": {"apart": {"Ru(C6H6)(tmm)*": "C to 1 Ru (×6)", "H*": "H to 3 Ru"}, "along_the_path": {"before": {"eV_against_the_top_on_the_structures_mesh": -0.28, "parting_C14–H15_Å": 1.12, "bonded": "C to 1 Ru (×3)"}, "top": {"eV_against_the_top_on_the_structures_mesh": 0.0, "parting_C14–H15_Å": 1.55, "bonded": "C to 1 Ru (×2); C to 3 Ru; H to 1 Ru"}, "after": {"eV_against_the_top_on_the_structures_mesh": -0.66, "parting_C14–H15_Å": 2.91, "bonded": "C to 1 Ru (×2); C to 3 Ru; H to 3 Ru"}}, "at_the_top": {"bonds_to_the_slab_Å": {"C12–Ru(s)": [2.3], "C14–Ru(s)": [2.09, 2.45, 2.46], "H15–Ru(s)": [1.68], "C16–Ru(s)": [2.29]}, "own_bonds_Å": {"Ru1–C2": 2.17, "Ru1–C5": 2.04, "C2–C5": 1.44, "Ru1–C6": 2.17, "C5–C6": 1.44, "Ru1–C9": 2.19, "C5–C9": 1.44, "Ru1–C12": 2.29, "Ru1–C14": 2.37, "C12–C14": 1.48, "Ru1–C16": 2.28, "C14–C16": 1.48, "Ru1–C18": 2.17, "C16–C18": 1.45, "Ru1–C20": 2.27, "C18–C20": 1.42, "Ru1–C22": 2.18, "C12–C22": 1.45, "C20–C22": 1.42}, "bader_charge_e": -0.14, "bader_charges_e": {"Ru1": 0.7, "C2": -0.13, "C5": -0.06, "C6": -0.13, "C9": -0.15, "C12": -0.2, "C14": -0.25, "C16": -0.2, "C18": -0.07, "C20": -0.07, "C22": -0.07}, "work_function_eV": {"the_layer_alone": 5.28, "with_it": 4.4}, "wavenumbers_cm-1": "814i 30 42 57 75 82 134 140 179 186 315 342 346 364 377 394 417 420 446 449 485 566 585 604 736 742 745 754 757 768 813 874 876 880 902 903 913 932 961 973 978 993 1008 1012 1111 1113 1168 1285 1328 1335 1339 1342 1433 1440 1444 1446 1456 1783 3026 3029 3031 3032 3035 3086 3089 3111 3118 3119 3120", "to_the_nearest_spectators_Å": ["H17–H(l) 2.28", "H13–H(l) 2.29", "H15–H(l) 3.05"], "structure_Å": "Ru1 0.00 0.00 4.06; C2 -0.26 -1.23 5.83; H3 -0.99 -0.85 6.54; H4 -0.32 -2.30 5.61; C5 1.02 -0.57 5.73; C6 0.92 0.86 5.83; H7 0.21 1.29 6.53; H8 1.80 1.47 5.61; C9 1.84 -1.03 4.65; H10 1.84 -2.10 4.39; H11 2.75 -0.48 4.39; C12 -1.01 -0.88 2.20; H13 -0.92 -1.97 2.20; C14 0.12 -0.08 1.69; H15 1.46 -0.87 1.71; C16 0.25 1.30 2.20; H17 1.23 1.78 2.20; C18 -0.73 1.82 3.13; H19 -0.59 2.83 3.51; C20 -1.90 1.09 3.47; H21 -2.65 1.52 4.13; C22 -1.95 -0.29 3.13; H23 -2.75 -0.92 3.52; Ru(s) -1.51 -0.72 -0.04; Ru(s) 1.24 -0.72 0.05; Ru(s) -0.14 1.64 -0.03; H(l) 2.54 3.21 1.00; H(l) -1.49 -3.83 1.01; H(l) 1.19 -3.82 1.02"}}, "notes": ["In RPBE the reactant lies above the free molecule at this structure, so barriers and rates from that state mean little there."], "doubts": ["The barrier to getting through the layer from the gas has no estimate here, and may be what limits this step."], "run_times": ["a search for a fragment's layers with the learned potential PET-MAD (138 atoms): 2,236 s on 16 vCPUs (AMD EPYC).", "anneals by molecular dynamics, and relaxations with a learned potential, and not DFT (116 atoms): 110 s on one shared H100.", "relaxations with a learned potential, and not DFT (116 atoms): 1 s on one shared H100.", "rev-vdW-DF2 relaxation of a slab in our DFT code, 5 runs (116 atoms): 65 to 221 s each on 16 vCPUs (AMD EPYC, Intel Xeon).", "rev-vdW-DF2 single point on a slab in our DFT code, with a search for lower electronic states, 3 runs (116 atoms): 39 to 776 s each on 16 vCPUs (AMD EPYC).", "a search for a fragment's poses with the learned potential PET-MAD (123 atoms): 1,322 s on 16 vCPUs (AMD EPYC).", "a search for a step's saddles with the learned potential PET-MAD, 2 runs (123 to 139 atoms): 1,390 to 2,079 s each on 16 vCPUs (AMD EPYC).", "a search for a fragment's poses among spectators with the learned potential PET-MAD (139 atoms): 398 s on 16 vCPUs (AMD EPYC).", "rev-vdW-DF2 search for a saddle and its ends in our DFT code, with the learned potential PET-MAD choosing the steps (139 atoms): 5,851 s on 16 vCPUs (Intel Xeon).", "r²SCAN+rVV10 single point on a slab in our DFT code, with a search for lower electronic states, 2 runs (116 to 139 atoms): 354 to 365 s each on 16 vCPUs (AMD EPYC).", "optB88-vdW single point on a slab in our DFT code, with a search for lower electronic states, 2 runs (116 to 139 atoms): 90 to 439 s each on 16 vCPUs (AMD EPYC, Intel Xeon).", "RPBE single point on a slab in our DFT code, with a search for lower electronic states, 2 runs (116 to 139 atoms): 61 to 196 s each on 16 vCPUs (AMD EPYC, Intel Xeon).", "a run of our DFT code that needed more memory (139 atoms): 965 s on 16 vCPUs (AMD EPYC).", "rev-vdW-DF2 single point on a slab in our DFT code, with a search for lower electronic states (139 atoms): 403 s on 32 vCPUs (AMD EPYC).", "rev-vdW-DF2 force constants of an adsorbate by finite differences in our DFT code, 4 runs (139 atoms): 1,178 to 2,411 s each on 16 vCPUs (AMD EPYC, Intel Xeon)."]}